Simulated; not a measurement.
{"formula": "PdTe2", "space_group": "Pnnm", "property": "band gap", "method": {"name": "HSE06, without phonons or spin–orbit coupling, but for the values that name the coupling", "program": "our DFT code", "known_error": "In our tests HSE06 closed several narrow gaps, of up to 0.3 eV, and an optical one of 0.75 eV. A zero can also be false where the real crystal has a lower symmetry."}, "notes": ["The calculation keeps the crystal's symmetry, so it could miss a gap that needs orbitals or charges to order, or atoms to pair."], "structure": {"cell": {"a": 5.493, "b": 6.752, "c": 4.123}, "sites": [["Pd", "2a", 0, 0, 0], ["Te", "4g", 0.2103, 0.3727, 0]], "relaxed_in": "r²SCAN+rVV10", "starting_structure": "a calculated one from the Alexandria database"}, "values": {"band_gap_eV": 0.0, "band_gap_with_spin_orbit_eV": 0.0}, "measured": ["Measured on PdTe2 (C6, P-3m1): band gap 0 eV (a metal, no gap).", "Measured on Te2Pd (P-3m1): band gap 0 eV (a metal, no gap)."], "ground_state": {"method": "r²SCAN+rVV10", "program": "our DFT code", "energy_above_hull_meV_per_atom": 62, "band_gap_eV": 0.0, "band_gap_with_spin_orbit_eV": 0.0, "magnetic_order": "none"}, "repeats": [{"of": "relaxation and ground state", "report": ["VASP relaxed PdTe₂ again in r²SCAN+rVV10, from our DFT code's structure but with its own starting spins, with VASP's own PAW files and energies of the elements. Our DFT code's values are in brackets.", "It has space group Pnnm, with a = 5.495 Å (5.493 Å), b = 6.775 Å (6.752 Å), c = 4.120 Å (4.123 Å), and no atom shifted by more than 0.006 Å within the cell.", "Formation energy: −0.284 eV per atom (−0.287).", "Volume: 25.56 Å³ per atom (25.49).", "Gap in HSE06: 0.00 eV (0.00).", "Gap in r²SCAN+rVV10: 0.00 eV (0.00)."], "run_times": {"this_calculation": ["The learned potential PET-OMat, finite-difference Hessian to precondition DFT's relaxation, 2 runs (6 atoms): 15 to 29 s each on 4 vCPUs (AMD EPYC).", "Our DFT code, HSE06 single point with band energies (6 atoms, 24 k-points, bands at 3 k-points): 8 s on 16 vCPUs (AMD EPYC)."]}}, {"of": "HSE06 with spin–orbit coupling", "report": ["HSE06 with spin–orbit coupling couldn't be repeated in VASP, which repeats only a gap that is there both with the coupling and without it."]}], "notes_on_the_results": {"notes": ["When HSE06 is made self-consistent with spin–orbit coupling, there is still no gap.", "The remaining notes are on the crystal's structure and ground state.", "The crystal lies 62 meV per atom above another structure of this formula, a measured one (COD 2004955) in space group P-3m1."]}, "run_times": {"this_property": ["Our DFT code, HSE06 single point with band energies (6 atoms, 108 k-points, bands at 10 k-points): 22 s on 16 vCPUs (AMD EPYC).", "Our DFT code, HSE06 single point (6 atoms, 108 k-points): 15 s on 16 vCPUs (AMD EPYC).", "Our DFT code, r²SCAN+SOC single point with band energies (6 atoms, 200 k-points, with a search for the band edges over many further k-points): 11 s on 16 vCPUs (AMD EPYC).", "Our DFT code, HSE06+SOC single point with band energies (6 atoms, 108 k-points, bands at 4 k-points): 2.8 min on 16 vCPUs (AMD EPYC).", "Our DFT code, r²SCAN single point, 2 runs (6 atoms): 7 s (72 k-points) and 17 s (588 k-points) on 4 vCPUs (AMD EPYC).", "Our DFT code, r²SCAN single point with band energies (6 atoms, 280 k-points, bands at 256 k-points): 7 s on 16 vCPUs (AMD EPYC).", "Together these used 61 vCPU-minutes."]}}